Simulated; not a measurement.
{"formula": "Mn3Pd4Ga", "space_group": "I4/mmm", "property": "Bader charges", "method": {"name": "r²SCAN, with Bader's analysis of the density", "program": "our DFT code", "known_error": "In our tests on over 100 crystals, our DFT code's and VASP's mean charges of an element differed by 0.01 e in the median, and by about 0.3 e at most, in perchlorates, where our DFT code's match a calculation with all the electrons."}, "notes": ["Sites are numbered by element in the order of the structure's list, and are given only where an element's atoms differ by 0.05 e or more.", "A Bader charge is not an oxidation state: in a salt it's usually smaller, and in an alloy it also counts how the atoms share the space.", "Our own script averages the atoms' charges, and gives any maximum of the density on a bond between two like atoms of a non-metal or metalloid to those atoms.", "Electrons between the atoms, as in an electride, count as an atom's unless the density has a maximum there.", "The remaining notes are on the crystal's structure and ground state.", "r²SCAN can give a metal moments that are too large, or that the real one lacks, and can choose the wrong order.", "r²SCAN's large moments on Mn made several metals' volumes over 5% too large in our tests."], "caution": "The crystal's structure or ground state is in some doubt; see the notes after the results.", "values": {"mean_charges_e": {"Mn": 0.81, "Pd": -0.71, "Ga": 0.41}, "charges_of_unlike_sites_e": {"Mn1": 0.88, "Mn2": 0.77}, "mean_basin_volumes_Å3": {"Mn": 11.4, "Pd": 17.7, "Ga": 12.7}}, "structure": {"cell": {"a": 4.037, "c": 14.44}, "sites": [["Mn", "2a", 0, 0, 0], ["Mn", "4e", 0, 0, 0.2504], ["Pd", "8g", 0, 0.5, 0.1222], ["Ga", "2b", 0, 0, 0.5]], "relaxed_in": "r²SCAN", "starting_structure": "a calculated one from the Alexandria database"}, "ground_state": {"method": "r²SCAN", "program": "our DFT code", "energy_above_hull_meV_per_atom": 17, "magnetic_order": "ferrimagnetic", "kind_of_order_is_decided_in_this_method": false}, "notes_on_the_results": {"notes": ["The remaining notes are on the crystal's structure and ground state.", "The magnetic order is undecided, since most of the net moment is that of Mn spins, alone or in chains or layers, on which the other spins' couplings largely cancel, and no order was obtained that differs only in that these alternate.", "In its magnetic order, a distortion shifts atoms by up to 0.02 Å, which is averaged out in the structure that is given."]}, "run_times": {"this_property": ["Our DFT code, r²SCAN single point with Bader charges (8 atoms, 784 k-points, spin-polarised): 2.0 min on 4 vCPUs (AMD EPYC)."]}}